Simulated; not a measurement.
{"formula": "Ca3ScHf2As6", "space_group": "C2/m", "property": "orbital make-up of the electronic states", "method": {"name": "r²SCAN, with Löwdin's projections of the states", "program": "our DFT code", "known_error": "In our tests on 61 crystals, our DFT code and VASP agreed within 0.05 eV on a centre and 1 point on a share nine times in ten, but another choice of orbitals often changes a share by 10 to 60% of itself, and typically moves a centre by 0.1 eV, or by 0.3 for an early metal's d and 0.7 for a metal's p."}, "notes": ["Our DFT code projects the states on free atoms' orbitals, made orthogonal by Löwdin's method, and our own script averages over energy, so counts and shares are approximate.", "A shell's centre is the mean energy of the middle 80% of its filled states, over all its element's atoms, and its marks are the means around their 10% and 90% points. Its count includes its share of the bonds, so a formally empty shell has one too.", "Energies are from the Fermi level, and states are counted down to −17 eV. A shell may have gaps between its marks, so its centre is a mean and needn't be a level. Weight in a distant band can pull a mark far out, and the centre too.", "Densities of states are of both spins, and are converged to about 5%, except beside narrow peaks and in dips. Those at the Fermi level are averaged over about 0.1 eV, so beside a steep edge they take in its tail.", "The rest of the states lies in shells that aren't named, such as most elements' outer s, or in no orbital, as between the atoms. Most metals' empty p shells aren't projected on, so their neighbours' counts and shares take in part of that weight.", "The empty d shell of Ca is projected on for the shares, and not for the counts.", "The d shells of Ca and Sc are wide enough to take in part of the neighbours' states, so their weight in the filled states and at the Fermi level can be too high.", "These states are calculated without spin–orbit coupling, which would split Hf 5d."], "structure": {"cell": {"a": 6.841, "b": 11.868, "c": 7.155, "beta": 108.63}, "sites": [["Ca", "2a", 0, 0, 0], ["Ca", "4g", 0, 0.3345, 0], ["Sc", "2d", 0, 0.5, 0.5], ["Hf", "4h", 0, 0.167, 0.5], ["As", "4i", 0.2373, 0, 0.7231], ["As", "8j", 0.2431, 0.3315, 0.7235]], "relaxed_in": "r²SCAN", "starting_structure": "a calculated one from the Alexandria database"}, "values": {"filled_shells": {"Sc 3d": {"electrons_per_atom": 1.7, "centre_eV": null, "lower_mark_eV": null, "upper_mark_eV": -0.7}, "Hf 5d": {"electrons_per_atom": 2.7, "centre_eV": null, "lower_mark_eV": null, "upper_mark_eV": -1.1}, "As 4s": {"electrons_per_atom": 1.7, "centre_eV": -10.09, "lower_mark_eV": -10.8, "upper_mark_eV": -8.6}, "As 4p": {"electrons_per_atom": 4.3, "centre_eV": -1.97, "lower_mark_eV": -3.6, "upper_mark_eV": -0.6}}, "states_at_the_fermi_level_per_eV_per_atom": 0.2, "mean_states_per_eV_per_atom_in_ranges_from_the_fermi_level": {"−1.5 to 0 eV": 0.67, "−0.3 to 0 eV": 0.27, "0 to 0.3 eV": 0.17, "0 to 1.5 eV": 0.14}, "shares_at_the_fermi_level_percent": {"As 4p": 72, "Ca 3d": 12, "Hf 5d": 9, "Sc 3d": 4, "As 4s": 1, "the rest": 2}, "states_at_the_fermi_level_per_eV_per_atom_of_its_element": {"Ca 3d": 0.094, "Sc 3d": 0.11, "Hf 5d": 0.11, "As 4s": 0.003, "As 4p": 0.3}}, "ground_state": {"method": "r²SCAN", "program": "our DFT code", "energy_above_hull_meV_per_atom": 15, "magnetic_order": "none"}, "notes_on_the_results": {"notes": ["Part of Sc 3d lies far down, among the s bands, which pull its lower mark down to −7.0 eV, and can pull its centre too, which comes out at −1.87 eV, so neither is given as a value.", "Part of Hf 5d lies far down, among the s bands, which pull its lower mark down to −8.6 eV, and can pull its centre too, which comes out at −2.73 eV, so neither is given as a value.", "Within 1.5 eV of the Fermi level the density of states, per eV and atom and averaged over about 0.1 eV, is highest (1.11) at −1.45 eV. It stays above half of that from −2.48 to −0.48 eV, which reaches beyond those 1.5 eV. Within 1.5 eV of the Fermi level it is lowest (0.066) at +0.55 eV."]}, "run_times": {"this_property": ["Our DFT code, r²SCAN single point with density of states, 2 runs (12 atoms, 6×6×6 k-mesh, 1,440-point k-mesh for the density of states): 69 to 82 s each on 16 vCPUs (AMD EPYC).", "Of these, the runs added for the analysis of the shells (methods run: r²SCAN) used 18 vCPU-minutes.", "Of these, the runs added for the analysis of the Fermi level (methods run: r²SCAN) used 22 vCPU-minutes.", "A calculation may also rest on runs that weren't added for it."]}}